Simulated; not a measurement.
{"formula": "Ni4CuIn", "space_group": "F-43m", "property": "relaxed structure and formation energy", "method": {"name": "r²SCAN", "program": "dft", "known_error": "On magnetic metals in our tests, it missed measured formation enthalpies by 0.08 eV per atom and volumes by 2% on average. Its competing phases and elements may have used any of our builds. Put on one zero, their energies agreed within 0.13 meV per atom in nine of ten, but about one magnetic run in fifty ended in another state."}, "notes": ["A learned potential took the relaxation's first steps, and DFT finished it. No distortion of lower symmetry was looked for, except any that an order of spins or orbitals brings, so the crystal may be unstable against one.", "The hull is built from a list of measured and predicted phases of these elements, in the same method. Most of those were relaxed by a learned potential and then loosely by DFT, which in a few left the potential's cell as it was.", "In our tests the cohesive energies of 22 transition metals missed by 0.4 eV per atom on average, and a compound carries its elements' errors in proportion.", "The states at the Fermi level are averaged over about 0.1 eV.", "The formation energy is relative to ferromagnetic fcc Ni, fcc Cu and tetragonal In.", "Our list of phases has no other structure of this formula, so none was compared."], "caution": "Some of these results are doubtful; see the notes after them.", "values": {"formation_energy_eV_per_atom": 0.05, "energy_above_hull_meV_per_atom": 124, "cohesive_energy_eV_per_atom": 4.1, "band_gap_eV": 0.0, "states_at_fermi_level_per_eV_per_atom": 0.86, "unenhanced_sommerfeld_coefficient_mJ_per_K2_per_mol_of_atoms": 2.03, "density_g_per_cm3": 9.21, "volume_Å3_per_atom": 12.41, "magnetic_order": "ferromagnetic", "kind_of_order_is_decided_in_this_method": true, "net_moment_μB_per_formula_unit": 1.23, "dimensions_of_bonding": 3, "is_polar": false, "nearest_neighbours_Å": {"Ni–Ni": 2.35, "Ni–Cu": 2.77, "Ni–In": 2.77}, "neighbours": {"Ni": "6 Ni (3 at 2.35 and 3 at 2.37 Å), 3 Cu at 2.77 Å and 3 In at 2.77 Å [icosahedron]", "Cu": "12 Ni at 2.77 Å and 4 In at 2.89 Å", "In": "12 Ni at 2.77 Å and 4 Cu at 2.89 Å"}, "lowest_mixture_of_other_formulas": [{"formula": "Ni", "share_of_atoms": 0.5}, {"formula": "NiIn", "space_group": "P6/mmm", "share_of_atoms": 0.333, "formation_energy_eV_per_atom": -0.222, "structure_is_from": "the Materials Project"}, {"formula": "Cu", "share_of_atoms": 0.167}], "energy_above_that_mixture_meV_per_atom": 124}, "structure": {"cell": {"a": 6.679}, "sites": [["Ni", "16e", 0.6255, 0.6255, 0.6255], ["Cu", "4a", 0, 0, 0], ["In", "4c", 0.25, 0.25, 0.25]], "relaxed_in": "r²SCAN", "before_relaxation": {"source": "a calculated one from the Alexandria database", "space_group": "F-43m", "cell": {"a": 6.758}, "sites": [["Ni", "16e", 0.6255, 0.6255, 0.6255], ["Cu", "4a", 0, 0, 0], ["In", "4c", 0.25, 0.25, 0.25]]}}, "notes_on_the_results": {"notes": ["DFT often gives a metal weak moments that the real one lacks, so this one's may not be real."]}, "run_times": {"relaxation_and_ground_state": ["The learned potential PET-OMat, first guess at the structure, which DFT may not use (6 atoms): 6 s on 4 vCPUs (AMD EPYC).", "r²SCAN single point, 13 runs: from 9 s (6 atoms, 5×5×5 k-mesh, spin-polarised) to 82 s (12 atoms, 256 k-points, spin-polarised, light settings) on 4 vCPUs (Intel Xeon), summing to 7.0 min.", "r²SCAN relaxation, 2 runs (6 atoms, 5 steps): 29 s (8×8×8 k-mesh, spin-polarised) and 41 s (11×11×11 k-mesh) on 4 vCPUs (Intel Xeon).", "r²SCAN single point, 2 runs (spin-polarised, light settings): 2.7 min (6 atoms, 432 k-points) and 7.2 min (12 atoms, 216 k-points) on 4 vCPUs (Intel Xeon).", "r²SCAN single point with band energies (6 atoms, 11×11×11 k-mesh, bands at 108 k-points, spin-polarised): 89 s on 4 vCPUs (Intel Xeon).", "Together these used 79 vCPU-minutes."]}}